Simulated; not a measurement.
{"formula": "Co2Nb2O7", "space_group": "C2/m", "property": "band gap", "method": {"name": "HSE06, without phonons or spin–orbit coupling", "program": "dft", "known_error": "In our tests on 44 magnetic insulators of 3d metals, HSE06 missed the measured gap, mostly an edge of absorption, by 0.7 eV on average, and was usually too wide."}, "notes": ["Whether the gap is direct is judged in the zone of the magnetic cell, which is twice as large as the crystal's primitive cell and folds its bands.", "Excitations within a partly filled d shell can absorb light far below this gap.", "The remaining notes are on the crystal's structure and ground state.", "r²SCAN+U can choose the wrong magnetic order, or give one to a crystal that really has none."], "values": {"band_gap_eV": 3.77, "gap_type": "direct", "least_direct_gap_eV": 3.77, "sizes_of_the_largest_moments_within_atomic_spheres_μB": {"Co": 2.6}}, "structure": {"cell": {"a": 6.656, "b": 8.522, "c": 5.285, "beta": 101.14}, "sites": [["Co", "4g", 0, 0.3108, 0], ["Nb", "4i", 0.2558, 0, 0.3997], ["O", "2c", 0, 0, 0.5], ["O", "4i", 0.4404, 0, 0.7295], ["O", "8j", 0.227, 0.1825, 0.2118]], "relaxed_in": "r²SCAN+U (U = 2.3 eV on Co)", "starting_structure": "a guess, made by putting other elements into a known structure and scaling its cell"}, "ground_state": {"method": "r²SCAN+U", "program": "dft", "energy_above_hull_meV_per_atom": 84, "band_gap_eV": 2.9, "magnetic_order": "antiferromagnetic"}, "run_times": {"this_property": ["HSE06 single point with band energies (22 atoms, 24 k-points, bands at 6 k-points, spin-polarised): 81 s on 16 vCPUs (AMD EPYC)."]}}